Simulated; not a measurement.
{"formula": "LaPuZn2Sb2O2", "space_group": "P4mm", "property": "altermagnetism and spin splitting", "method": {"name": "r²SCAN", "program": "dft", "known_error": "Its classing of a given order agreed with a second analysis for all 137 antiferromagnets in our tests, so it is as sure as the calculated order and structure."}, "notes": ["These values belong to the calculated collinear order, which may well not be the real one, and another order would have others.", "In the calculated order, spins are opposed in half of the Pu–Pu pairs at 4.19 Å and in all at 5.93 Å. The real crystal's pattern can be another.", "The values leave out spin–orbit coupling.", "The remaining notes are on the crystal's structure and ground state.", "A partly filled 5f shell has several states in r²SCAN, and a calculation can end in one that is up to 0.1 eV per atom above the lowest, with another gap and another ranking of the magnetic orders.", "The moments on plutonium are the spins alone, without the orbital moment, which opposes the spin and is usually as large or larger. The real moments on plutonium, and their order, may be quite different, or they may vanish. With five 5f electrons plutonium's real moment is about 1 μB at most, and with six it is zero, so a larger spin here doesn't mean a larger real moment.", "r²SCAN puts the filled 5f levels of plutonium too high and the empty ones too low, so the real gap may be much wider than r²SCAN's.", "With spin–orbit coupling a gap in r²SCAN is usually too narrow, so it needn't be nearer the real one than the gap without.", "r²SCAN can choose the wrong magnetic order, or give one to a crystal that really has none."], "caution": "The crystal's structure or ground state is in some doubt; see the notes after the results.", "structure": {"cell": {"a": 4.19, "c": 9.558}, "sites": [["La", "1a", 0, 0, 0], ["Pu", "1b", 0.5, 0.5, 0.238], ["Zn", "2c", 0.5, 0, 0.6202], ["Sb", "1a", 0, 0, 0.4414], ["Sb", "1b", 0.5, 0.5, 0.802], ["O", "2c", 0.5, 0, 0.1261]], "relaxed_in": "r²SCAN", "starting_structure": "a calculated one from the Open Quantum Materials Database"}, "values": {"is_altermagnet": false, "largest_spin_moment_within_a_sphere_μB": 4.38}, "ground_state": {"method": "r²SCAN", "program": "dft", "energy_above_hull_meV_per_atom": 9, "magnetic_order": "antiferromagnetic"}, "notes_on_the_results": {"notes": ["It isn't an altermagnet, since a translation takes one spin's atoms to the other's, which makes the two spins' bands the same at every k-point. None of the orders that were searched is one.", "The remaining notes are on the crystal's structure and ground state.", "In its magnetic order, a distortion strains the crystal by up to 0.2%, which is averaged out in the structure that is given."]}}